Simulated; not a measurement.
{"formula": "ZnSiO3", "space_group": "C2/c", "property": "point defect", "of": {"defect": "Cr on Zn's site", "site": ["Zn", "4e", 0, 0.766, 0.25]}, "method": {"name": "r²SCAN supercell at one k-point, searched from several starting structures in PBEsol, relaxed in VASP, given its energies by single points in our DFT code, corrected for its size, and set against HSE06's band edges", "program": "VASP 6.6.1 for the supercells' structures, with our DFT code for their energies, our DFT code for the band edges and the permittivity, and pydefect 0.10.1 for the correction", "known_error": "Twenty-nine levels of Ti to Cu, nearly all in tetrahedral semiconductors, were 0.2 eV from measured ones on average, but both in gaps of over 3.5 eV were 0.8 too high; formation energies were 0.5 eV off for Schottky and Frenkel pairs, nearly all in halides, and a like calculation of neutral oxygen vacancies was 0.8 eV off. All those tests but the oxygen vacancies' had VASP's energies for the supercells, and not our DFT code's. The cells weren't relaxed again in our DFT code, which would usually change the energies only slightly. A capture's relaxation and emission peak are more sensitive to that."}, "notes": ["The remaining notes are on the crystal's structure and ground state.", "The measured crystal that matches it was made under high pressure, and may be only metastable at normal pressure.", "The gap in r²SCAN is typically 20 to 30% too narrow, by our tests."], "caution": "Some of these results are doubtful; see the notes after them.", "structure": {"cell": {"a": 9.8, "b": 9.204, "c": 5.294, "beta": 111.72}, "sites": [["Zn", "4e", 0, 0.109, 0.25], ["Zn", "4e", 0, 0.766, 0.25], ["Si", "8f", 0.1976, 0.4154, 0.2334], ["O", "8f", 0.1207, 0.2606, 0.1253], ["O", "8f", 0.1231, 0.0865, 0.644], ["O", "8f", 0.1448, 0.4735, 0.4737]], "relaxed_in": "r²SCAN", "starting_structure": "a measured one from the Crystallography Open Database"}, "values": {"host_band_gap_eV": 5.54, "stable_charges": [3, 2, 1, 0], "transition_levels": [{"charges": "+3/+2", "above_valence_band_eV": 0.16, "below_conduction_band_eV": 5.38}, {"charges": "+2/+1", "above_valence_band_eV": 1.15, "below_conduction_band_eV": 4.4}, {"charges": "+1/0", "above_valence_band_eV": 3.39, "below_conduction_band_eV": 2.16}], "formation_energy_with_fermi_level_at_valence_band_top_eV": {"+4": -2.81, "+3": -3.49, "+2": -3.33, "+1": -2.19, "0": 1.2}, "formation_energy_with_fermi_level_in_mid_gap_eV": 0.58, "growth_for_these_energies": {"favours_the_defect": "most", "chemical_potentials_from_elements_at_0_K_eV": {"Cr": -1.2, "Zn": 0.0}, "in_equilibrium_with": ["the phases into which the crystal would decompose, in its place", "elemental Zn", "solid SiO₂ from the Materials Project", "solid ZnCr₂O₄ from the Materials Project"]}, "unpaired_electrons": {"+3": 1, "+2": 2, "+1": 3, "0": 4}, "capture_of_a_carrier": {"charge_before": 0, "captures": "hole", "zero_phonon_line_eV": 3.39, "relaxation_energy_eV": null, "mean_phonon_energy_meV": null, "huang_rhys_factor": null, "classical_barrier_to_nonradiative_capture_eV": null, "emission_peak_if_radiative_eV": null, "emission_width_at_300_K_eV": null}}, "ground_state": {"method": "r²SCAN", "program": "our DFT code", "energy_above_hull_meV_per_atom": 28, "magnetic_order": "none"}, "notes_on_the_results": {"notes": ["Charges from +4 to −2 were calculated, in a supercell of 80 atoms whose images lie 9.8 Å apart. There, at one mean-value k-point, away from Γ, VASP relaxed 47 defect structures with PBEsol, and then, with r²SCAN, the best at each charge that the defect held. A relaxation stops, often at its first step in the second functional, once it is predicted to gain under 4 meV more in the first or 8 meV in the second, and that gain is counted. One that runs out of steps may have up to 50 meV left. The size correction (after Kumagai and Oba) uses a static permittivity of 6.1 to 9.9 by axis. Of two sites it is on the one that is lowest at a charge of +4, by 0.22 eV in PBEsol. Its other charges were started only there, and on another site its levels may differ.", "Aligned by the mean electrostatic potential, HSE06's valence-band top lies 0.98 eV below r²SCAN's, and its conduction-band bottom 0.37 eV above r²SCAN's, whose gap is 4.19 eV with the supercell's settings. Unless it is said below, a deep level stays put while those edges move, so its depth changes by that edge's shift.", "The formation energies and levels are from single points in our DFT code with r²SCAN, at the same k-point, on the structures that VASP relaxed: the perfect cell's and the defect's at charges of +4, +3, +2, +1, 0 and −1. The elements' energies are our DFT code's too, as the chemical potentials are. The structures, the spins, the orbitals that decide which states count and the relaxation that follows a capture are VASP's. So are r²SCAN's own gap and band edges above, and the energy by which the perfect crystal traps a carrier, which therefore compares only roughly with the energies here. Any other structure's energy is VASP's, plus the two codes' difference at the nearest of those charges.", "No negative state was found to be stable in the gap (though the crossing (0/−1) lies only 0.23 eV inside the conduction band).", "At a charge of +3, with one unpaired electron and 79% of the atoms' spin on one Cr, it has 4 O at 1.70 to 1.76 Å, where Zn had 4 O at 1.91 to 2.03 Å. At a charge of +2, with two unpaired electrons and 96% of the atoms' spin on one Cr, it has 4 O at 1.75 to 1.81 Å, where Zn had 4 O at 1.91 to 2.03 Å. At a charge of +1, with three unpaired electrons and 97% of the atoms' spin on one Cr, it has 4 O at 1.90 to 1.93 Å, where Zn had 4 O at 1.91 to 2.03 Å. At a charge of 0, with four unpaired electrons and 98% of the atoms' spin on one Cr, it has 4 O at 1.99 to 2.16 Å, where Zn had 4 O at 1.91 to 2.03 Å, and lies 0.3 Å off the site.", "These energies put the crystal 28 meV per atom above its competing phases of other formulas, which is within the functional's error, so it is taken as level with them, which narrows the chemical potentials' range or fixes them.", "At a charge of 0 the defect can capture a hole from the valence-band top, which frees 3.39 eV. The energy that the atoms then give to phonons is too sensitive to the small forces that were left on the initial structure, so it isn't given, and nor is what follows from it. Any error in HSE06's gap passes into these energies. Transitions within Cr's own d or f shells weren't calculated. The hole is taken from its band's edge, though by this method it first traps itself in this crystal, by 0.60 eV, which would lower the zero-phonon line by as much.", "At a charge of +2, 0 and −2 at least one starting structure didn't settle, or rearranged the whole cell, and is left out. Where Cr has a partly filled d or f shell, its levels are less sure, since r²SCAN misplaces such a shell. That near the valence-band top, and at so high a charge, (+3/+2) may not lie in the gap at all, given the error of the correction for the cell's size.", "These numbers aren't settled, and are only for information. With the Fermi level at the valence-band top, the formation energy came out at 6.97 eV at a charge of −1.", "O₂ is taken as no richer than at 1000 K and 1 bar, and all else is at 0 K. With the Fermi level less than 2.19 eV above the valence-band top its energy is below zero, so it would form until it had pushed the Fermi level back.", "At a charge of +4, where it isn't stable, the last carriers may be the band's own, which only so small a cell holds near the defect. The size correction reaches 4.1 eV, so the energy at a charge of +4 and +3 is less sure. The level (+3/+2) lies inside r²SCAN's own valence band, and would leave the gap if it moved with that edge to HSE06's. By this method, the last hole at a charge of +3 is bound hardly more deeply, if at all, than one that traps itself in the perfect crystal, which gains 0.60 eV with its self-interaction avoided. So it may belong or pass to the host, and that charge may not be stable. Only the nearest neighbours are listed, so longer bonds may be left out. HSE06 often makes so wide a gap too narrow, by a few tenths of an eV or, in the widest, by over 2 eV, so levels may lie further from one edge or both than is given, and one just inside the true gap may be missed. The edges' error also passes into the formation energies of charged states, and of those with a shallow or localised carrier."]}, "run_times": {"this_property": ["Our DFT code, r²SCAN single point, 8 runs: from 14 s (20 atoms, 45 k-points) to 65 s (80 atoms, 1 k-point, charged cell) on 4 vCPUs (Intel Xeon), summing to 5.6 min.", "Our DFT code, HSE06 single point with band energies (20 atoms, 24 k-points, bands at 1 k-point): 40 s on 16 vCPUs (AMD EPYC).", "Our DFT code, r²SCAN single point with band energies (20 atoms, 90 k-points, bands at 4 k-points): 15 s on 4 vCPUs (AMD EPYC).", "Our DFT code, r²SCAN DFPT Γ-point phonons, permittivity and Born charges with their ground state (20 atoms, 45 k-points, further k-points of its own for the field's response): 4 s on one H100 GPU.", "pydefect, finite-size charge corrections, 40 runs: 2 to 3 s each on 4 vCPUs, summing to 91 s.", "Its runs, timed or not, include those on the perfect crystal, and any on an element, but not those behind its hull of competing phases."]}}